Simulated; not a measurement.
{"what": "The least recoil energy that knocks SiH₂ off a surface, as in sputtering and in the ion step of plasma atomic layer etching", "surface": "Si₀.₅Ge₀.₅(100)-(2×1), with one H on each dimer atom, then modified (added HCl: 1 in the cell, or 0.8 per nm²)", "kick": "It's given to the group SiH₂, led by its Si, along the outward normal. All its atoms get the same velocity, whereas a real collision usually hits one. Of a recoil of the Si alone, only 93% would be the motion of the group as a whole, so its threshold could be quite different.", "series": "Other records change the material, its ending, the modifier, its coverage, the kicked atoms or the angle.", "method": "Born–Oppenheimer molecular dynamics in plane-wave PAW DFT, with r²SCAN in VASP, a cutoff of 400 eV and no dipole correction. It has a shifted 2×2 mesh, Gaussian smearing of 0.08 eV, whose free energy it follows, and the PAW files Cl, Ge, H and Si.", "search": "The kicked atoms are given one common velocity, and the rest start still, at 0 K. Velocity Verlet moves them on VASP's forces, with no thermostat and a time step that keeps each move under about 0.1 Å. As bonds stretch, the electrons are solved again from spin-polarised starts, and a lower state is taken. A trial near the threshold then goes back to about where that state became the lower. The energy that it still gains is added to the outward motion of the kicked atoms and their ligands. A trial ends once the leading atom has turned back, or has come clear, with whatever it carries, by 2.5 Å more than the covalent radii's sum and at least 4 Å, or by 0.8 Å less once it's over the whole slab and pulled by under 0.2 eV/Å. One that does neither in 1.6 ps or 700 steps, or that nears the slab's next image, counts as not leaving. One that is clear counts as leaving if it has energy to spare. That is its kinetic energy along the normal, less the binding that remains and the numerical drift of the total energy, of which a hot molecule, or one with atoms that weren't kicked, is charged only its rise's share. The binding comes from the slab and the fragment calculated apart, each neutral and as it stands. Kicks are tried until one that takes it off and one that doesn't lie within 6%. That assumes that a stronger kick never does less, which can fail where the atom runs into others or can take them with it. Where that seemed likely, a weaker kick was tried too.", "limits": "This is one site and one direction, and counts only the first flight. What leaves is taken to be neutral, and the electrons stay in their lowest state that was found. Their total spin is free to change, which a real flight may be too quick for, and would then cost more. There are no vibrations, which would spread the threshold, and no spin–orbit coupling, which would lower it for a heavy open-shell atom. It isn't the ion energy at which sputtering begins, since an ion passes on only part of its energy, and that has to be turned outwards.", "check_against_measurements": "Three thresholds in r²SCAN were checked against electron-beam damage. A threshold's largest part is the energy to free an atom, which was checked by 24 elements' cohesive energies, without zero-point or spin–orbit terms. In r²SCAN those are a mean of 0.36 eV (6%) off, and the differences between elements 0.51 eV (25%), of which 94% have the right sign. The three thresholds meet the marks that were set beforehand, and those differences miss theirs, of 20%. Neither check has a surface of this sort, so it's unchecked.", "slab": "ClGe₂₈H₂₅Si₂₈, over 122 Å². The slab was cut from the bulk crystal, with 7 atomic layers and an H-capped back. The lowest 2 layers and their H are held. Of the surface before its modification: The alloy is one random arrangement, with each layer half Ge and every dimer Si–Ge, whereas Ge gathers at a real face. The modified layer is the lowest, in r²SCAN+rVV10 in our DFT code, of those that learned potentials proposed after 4,353 trial structures. A plasma leaves a layer that is less ordered, and often thicker. Its lattice is r²SCAN+rVV10's, from our DFT code. Its free atoms were relaxed in r²SCAN in VASP, to a largest force of 0.03 eV/Å.", "threshold_in_r²SCAN": {"eV": 6.04, "between_eV": [5.879, 6.202], "found": "as the middle of those two kicks, to within 2.7%", "the_Si_leaves_just_above_it_as": "SiH₂", "ratio_to_the_frozen_removal_energy": 1.18}, "the_kicked_atoms": {"about": "In r²SCAN, before the kick. Bonds are judged by distance, up to 1.25 times the covalent radii's sum, but none is counted between a compound's cations, and only one for an H on a non-metal. Bader's charges scatter by about 0.1 e between like atoms, and divide a bond between the host's own atoms unreliably.", "kicked_mass_Da": 30.1, "depth_of_the_Si_under_the_highest_atom_Å": 1.84, "bonds_to_the_rest_Å": {"Si–Si": [2.35, 2.36]}, "bonds_within_the_group_Å": {"Si–H": [1.49, 1.49]}, "Bader_charges_e": {"the_kicked_Si": 1.3, "the_whole_group": 0.08, "mean_of_the_atoms_that_hold_it": {"Si": 0.15}}, "the_slab's_gap_on_these_k_points_eV": 1.75}, "frozen_removal_energy": {"about": "The energy to take the kicked atoms far away with every atom frozen, theirs and the slab's, as single points on the r²SCAN structure. The slab and the free atoms are each neutral, and each the lowest that a few starting spins led to. The other methods start from r²SCAN's electronic states, and only rVV10 has long-range dispersion. Nothing relaxes, so it's more than a desorption energy.", "eV": {"r²SCAN": 5.13, "r²SCAN+rVV10": 5.32, "PBEsol": 5.11, "RPBE": 4.41, "HSE06": 5.09}, "the_methods": "agree that it costs energy", "spread_eV": 0.91, "spread_%_of_r²SCAN's": 17.8, "moments_in_r²SCAN_μB": {"free SiH₂": 0, "the slab that is left": 0.0}}, "trials_in_r²SCAN": [{"kick_eV": 5.879, "outcome": "the Si turned back", "after_fs": 114, "steps_calculated": 56, "highest_rise_of_the_group's_centre_Å": 2.19, "gained_by_changes_of_spin_state_eV": 0.01, "drift_of_the_total_energy_%_of_the_kick": 0.1}, {"kick_eV": 6.202, "outcome": "SiH₂ leaves", "after_fs": 233, "steps_calculated": 111, "highest_rise_of_the_group's_centre_Å": 4.42, "kinetic_energy_along_the_normal_eV": 0.2, "binding_that_remains_eV": 0.05, "spare_eV": 0.13, "drift_of_the_total_energy_%_of_the_kick": 0.4}, {"kick_eV": 7.483, "outcome": "SiH₂ leaves", "after_fs": 70, "steps_calculated": 43, "highest_rise_of_the_group's_centre_Å": 3.16, "kinetic_energy_along_the_normal_eV": 1.86, "binding_that_remains_eV": 0.13, "spare_eV": 1.72, "gained_by_changes_of_spin_state_eV": 0.02, "drift_of_the_total_energy_%_of_the_kick": 0.2}], "the_slowest_flight_that_left": {"about": "In r²SCAN, after the kick of 6.202 eV. The rise, the kinetic energy and the pull are along the normal, for the centre of mass of the kicked atoms with any ligands that hung on them, less any that have broken away. Their moment is that within the PAW spheres, which hold only part of it.", "columns": ["fs", "rise_Å", "kinetic_energy_eV", "the_cell's_potential_energy_eV", "pull_back_eV_per_Å", "moment_μB"], "rows": [[8.61, 0.53, 5.3, 0.88, 2.97, 0.0], [18.56, 1.06, 3.49, 2.51, 3.61, 0.0], [29.89, 1.52, 1.88, 3.87, 3.28, 0.0], [48.21, 2.02, 0.71, 5.05, 1.46, 0.0], [79.01, 2.53, 0.31, 5.36, 0.18, 0.02], [114.21, 3.01, 0.27, 5.44, 0.1, 0.0], [153.81, 3.51, 0.22, 5.31, 0.06, 0.0], [197.81, 4.02, 0.21, 5.23, 0.03, 0.0]], "hardest_pull_eV_per_Å": 3.61, "at_a_rise_of_Å": 1.06, "as_SiH₂_comes_clear": {"angle_from_the_normal_deg": 14, "kinetic_energy_of_its_sideways_motion_eV": 0.01, "kinetic_energy_of_its_rotation_and_vibration_eV": 0.06, "kinetic_energy_of_the_slab_eV": 0.66, "largest_move_of_an_atom_of_the_slab_Å": 0.63}}, "tests_of_the_method": {"The frozen removal energy in r²SCAN on a Γ-centred 3×3 mesh": {"eV": 5.13, "difference_eV": 0.0, "difference_%": -0.1}, "The frozen removal energy in r²SCAN with harder or semicore PAW files at 600 eV": {"eV": 5.13, "difference_eV": 0.0, "difference_%": 0.0}}, "structure": {"about": "In Å, with atoms counted from 0.", "cell": [[11.067, 0.0, 0.0], [0.0, 11.067, 0.0], [0.0, 0.0, 25.0]], "symbols": ["Si", "Si", "Ge", "Si", "Ge", "Si", "Ge", "Ge", "Ge", "Si", "Ge", "Si", "Si", "Si", "Ge", "Ge", "H", "H", "H", "H", "H", "H", "H", "H", "H", "H", "H", "H", "H", "H", "H", "H", "Si", "Ge", "Ge", "Si", "Ge", "Si", "Si", "Ge", "Si", "Ge", "Si", "Ge", "Si", "Ge", "Ge", "Si", "Ge", "Si", "Si", "Ge", "Si", "Ge", "Ge", "Si", "Ge", "Si", "Si", "Ge", "Ge", "Ge", "Si", "Si", "Si", "Ge", "Si", "Ge", "Si", "Ge", "Si", "Ge", "H", "H", "H", "H", "H", "H", "H", "H", "H", "Cl"], "positions": [[8.3, 5.533, 2.959], [0.0, 8.3, 2.959], [8.3, 0.0, 2.959], [0.0, 2.767, 2.959], [2.767, 5.533, 2.959], [5.533, 8.3, 2.959], [2.767, 0.0, 2.959], [5.533, 2.767, 2.959], [9.683, 4.15, 4.343], [1.383, 6.917, 4.343], [9.683, 9.683, 4.343], [1.383, 1.383, 4.343], [4.15, 4.15, 4.343], [6.917, 6.917, 4.343], [4.15, 9.683, 4.343], [6.917, 1.383, 4.343], [7.483, 4.721, 2.046], [9.133, 6.326, 2.044], [0.831, 9.102, 2.049], [10.237, 7.505, 2.044], [7.467, 10.225, 2.018], [9.121, 0.841, 2.006], [10.257, 1.954, 2.036], [0.807, 3.582, 2.037], [3.584, 6.371, 2.0], [1.93, 4.685, 2.029], [6.342, 9.119, 2.042], [4.724, 7.488, 2.036], [1.928, 10.234, 2.017], [3.598, 0.842, 2.015], [6.372, 3.599, 2.017], [4.704, 1.916, 2.021], [0.049, 5.528, 5.706], [2.756, 8.276, 5.75], [11.066, 0.046, 5.767], [2.729, 2.79, 5.673], [5.533, 5.533, 5.726], [8.28, 8.291, 5.688], [5.533, 11.051, 5.723], [8.333, 2.741, 5.789], [1.367, 4.123, 7.098], [4.159, 6.912, 7.234], [1.401, 9.706, 7.07], [4.09, 1.361, 7.037], [6.937, 4.165, 7.069], [9.698, 6.926, 7.041], [6.914, 9.662, 7.132], [9.718, 1.405, 7.236], [2.709, 5.463, 8.6], [5.57, 8.313, 8.615], [2.724, 11.023, 8.441], [5.525, 2.778, 8.378], [8.282, 5.55, 8.373], [11.098, 8.372, 8.45], [8.315, 11.05, 8.609], [0.045, 2.795, 8.56], [4.218, 4.081, 9.966], [6.991, 6.844, 9.855], [4.121, 9.733, 9.853], [6.833, 1.44, 9.938], [9.635, 4.244, 9.867], [1.317, 6.954, 9.962], [9.736, 9.644, 9.938], [1.418, 1.331, 9.849], [6.068, 5.081, 11.126], [8.79, 7.791, 11.148], [4.993, 0.454, 11.11], [7.778, 3.325, 11.177], [10.524, 6.056, 11.167], [2.907, 8.245, 11.277], [-0.081, 11.179, 11.197], [3.247, 2.183, 11.17], [5.735, 5.488, 12.52], [8.357, 8.151, 12.585], [8.182, 2.979, 12.627], [3.932, 7.247, 11.856], [0.635, 10.537, 12.33], [2.855, 2.503, 12.627], [2.237, 8.964, 12.457], [10.855, 5.651, 12.563], [-1.039, 12.166, 11.776], [5.509, -0.133, 13.039]], "held_atoms": [0, 1, 2, 3, 4, 5, 6, 7, 8, 9, 10, 11, 12, 13, 14, 15, 16, 17, 18, 19, 20, 21, 22, 23, 24, 25, 26, 27, 28, 29, 30, 31], "kicked_atoms": [70, 76, 80], "direction_of_the_kick": [0, 0, 1], "moves_of_over_0.2_Å_by_the_end_of_the_trial_at_6.202_eV": {"Si 62": [0.34, 0.29, -0.12], "Si 63": [-0.21, -0.27, -0.2], "Ge 65": [0.29, 0.27, 0.07], "Ge 69": [-0.17, 0.16, 0.13], "Si 70": [-0.18, -0.55, 4.51], "Ge 71": [-0.22, -0.2, -0.04], "H 73": [0.24, 0.22, 0.08], "H 75": [-0.27, 0.34, 0.46], "H 76": [0.35, 0.46, 2.58], "H 77": [-0.2, -0.14, -0.04], "H 78": [-0.4, 0.34, -0.18], "H 80": [0.47, -0.04, 3.89]}}, "run_times": ["r²SCAN relaxation in VASP (82 atoms): 365 s on 32 vCPUs (AMD EPYC).", "single point in VASP (r²SCAN), 8 runs (79 to 82 atoms): 105 to 2,036 s each on 32 vCPUs (AMD EPYC, Intel Xeon).", "single points of a free atom or molecule in VASP, in several spin states (r²SCAN), 4 runs (3 atoms): 33 to 99 s each on 16 vCPUs (AMD EPYC, Intel Xeon).", "a leg of a r²SCAN trajectory in VASP, 5 runs (82 atoms): 664 to 4,655 s each on 32 vCPUs (AMD EPYC, Intel Xeon).", "single points in VASP (r²SCAN, r²SCAN+rVV10, PBEsol, RPBE), 2 runs (79 to 82 atoms): 106 to 639 s each on 32 vCPUs (AMD EPYC, Intel Xeon).", "single points of a free atom or molecule in VASP, in several spin states (r²SCAN, r²SCAN+rVV10, PBEsol, RPBE) (3 atoms): 68 s on 16 vCPUs (AMD EPYC).", "r²SCAN single point in VASP, with Bader's charges by critic2 (82 atoms): 233 s on 32 vCPUs (AMD EPYC).", "single points in VASP (r²SCAN, HSE06), 2 runs (79 to 82 atoms): 779 to 1,773 s each on 32 vCPUs (AMD EPYC, Intel Xeon).", "single points of a free atom or molecule in VASP, in several spin states (r²SCAN, HSE06) (3 atoms): 59 s on 16 vCPUs (Intel Xeon)."]}